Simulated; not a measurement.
{"formula": "RuCuZnGa", "space_group": "F-43m", "property": "optical response and colour of a metal", "method": {"name": "r²SCAN", "program": "dft", "known_error": "In our tests on 21 metals, its reflectance near 633 nm missed the measured one by 4 percentage points in the median, but by 19 to 28 in copper, TiN and AuAl₂, and in an earlier test by 38 in VN."}, "notes": ["The spectrum is that of independent particles, without local fields or spin–orbit coupling. The free electrons' damping isn't calculated, but taken as 0.1 eV. The transitions between bands are smeared by 0.1 eV, and their lifetimes, which would smooth peaks and dips, are left out.", "A reflectance is a flat surface's at normal incidence, and the colour is that of its mirror reflection in daylight. They and ε are means over polarisations. The film is free-standing and has that mean ε, and the sunlight is AM1.5G. The sphere is far smaller than the wavelength, and a value for a range is a mean over photon energy.", "r²SCAN puts the filled d bands of Cu too high, so any transitions from them begin too low, in a true metal by some tenths of an eV.", "The lowest plasmon is taken as the first energy at which ε₁ rises through zero with an ε₂ under 2, or under 5 if that zero is sharp. The strongest peak of energy loss can lie far higher. Over 8 eV ε₁ often grazes zero, so the plasmon can be many eV wide, and another zero could have counted. Its energy hasn't been tested against measurement."], "values": {"unscreened_plasma_energy_of_free_electrons_eV": 6.26, "lowest_plasmon_eV": 14.64, "interband_onset_eV": null, "reflectance_percent": {"450 nm": 42, "550 nm": 51, "633 nm": 56, "650 nm": 58}, "permittivity_at_633_nm": {"ε1": -5.1, "ε2": 13}, "interband_ε2": {"0.5 eV": 26, "0.75 eV": 28, "1 eV": 21, "1.25 eV": 17, "1.5 eV": 17, "2 eV": 12, "3 eV": 8.7, "5 eV": 7.4}, "plasmonic_quality_−ε1/ε2_at_633_nm": 0.4, "colour_CIELAB": {"L*": 77, "a*": 0, "b*": 9, "C*": 9}, "sunlight_absorbed_by_an_opaque_piece_percent": 38, "daylight_through_a_10_nm_film_percent": 35, "absorption_of_a_small_sphere_in_water_um2_per_um3": {"400 to 700 nm": 23, "700 to 1350 nm": 6.2}, "mean_interband_ε2_from_800_to_2500_nm": 22}, "structure": {"cell": {"a": 5.935}, "sites": [["Ru", "4a", 0, 0, 0], ["Cu", "4b", 0.5, 0.5, 0.5], ["Zn", "4c", 0.25, 0.25, 0.25], ["Ga", "4d", 0.75, 0.75, 0.75]], "relaxed_in": "r²SCAN", "starting_structure": "a calculated one from the Open Quantum Materials Database"}, "ground_state": {"method": "r²SCAN", "program": "dft", "energy_above_hull_meV_per_atom": 88, "magnetic_order": "none"}, "notes_on_the_results": {"notes": ["The mean ε₁ first rises through zero at 2.98 eV, but with an ε₂ of 9.0 that is too damped to count as a plasmon. The lowest zero that is sharp, or has little loss, is the plasmon at 14.64 eV.", "Up to 8 eV, the mean ε₂ of the transitions between bands has a local peak of 14 at 6.6 eV. It is already over 1 at 0.3 eV, the lowest energy that is looked at, so no onset is given. A clear window, in which it stays under 1 just above the plasmon, is looked for only where the plasmon lies under 5 eV.", "Between 0.5 and 5 eV, a small sphere of it in water absorbs with its most prominent peak at 4.68 eV, where its cross-section for each volume is 42 μm² per μm³ and ε is 2.3 + 7.6i. The sphere's plasmon needs ε₁ near −3.5 and a small ε₂."]}, "run_times": {"this_property": ["r²SCAN single point with independent-particle optics (4 atoms, 11×11×11 k-mesh, 54 bands, k·p interpolation between the k-points): 42 s on 4 vCPUs (Intel Xeon)."]}}